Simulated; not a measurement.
{"formula": "GeTe", "space_group": "Pnma", "property": "electronic permittivity and Born charges", "method": {"name": "HSE06 perturbation theory, with the ions held, on the structure from r²SCAN+rVV10", "program": "dft", "known_error": "In our tests of HSE06 on 19 crystals without moments, the electronic permittivity was typically 2% from the measured one, and at worst 35% too low."}, "notes": ["The structure's stability wasn't tested in HSE06.", "The values leave out spin–orbit coupling."], "caution": "Some of these results are doubtful; see the notes after them.", "values": {"electronic_permittivity": null, "refractive_index": null, "principal_refractive_indices": null, "birefringence": null, "reflectance_below_the_gap": null, "electronic_polarisability_Å3_per_formula_unit": null, "electronic_permittivity_tensor": null, "born_charges_e": null}, "structure": {"cell": {"a": 11.819, "b": 4.141, "c": 4.633}, "sites": [["Ge", "4c", 0.13, 0.25, 0.0944], ["Te", "4c", 0.358, 0.25, 0.9926]], "relaxed_in": "r²SCAN+rVV10", "starting_structure": "a calculated one from the Materials Project"}, "ground_state": {"method": "r²SCAN+rVV10", "program": "dft", "energy_above_hull_meV_per_atom": 57, "magnetic_order": "none"}, "notes_on_the_results": {"notes": ["The numbers that follow are only as calculated, and are too unsure to count as results. The response to a field didn't converge with the k-points of our usual mesh, and no finer one was run.", "Electronic permittivity ε∞, with the ions held: 10.90 along a, 18.29 along b and 16.06 along c, with a mean of 15.08. Well below the gap and above the vibrations, the mean gives a refractive index of 3.884, and the birefringence is 0.976. Light that passes straight through the layers has indices of 4.008 and 4.277, which differ by 0.269.", "Born charges in e, as means over directions: Ge +2.59 (principal values +1.58, +2.78 and +3.42), Te −2.59 (principal values −3.42, −2.93 and −1.42).", "Where the gap without exact exchange is narrow or closed, as it is here, HSE06's electronic permittivity can be far off.", "The remaining notes are on the crystal's structure and ground state.", "Started from a learned potential's guess instead, DFT relaxes the crystal into another form, with space group Pnma and 26.71 Å³ per atom, which is 15 meV per atom lower.", "The crystal lies 57 meV per atom above another structure of this formula, one from Alexandria in space group R-3m.", "Another structure of this formula, one from the Materials Project in space group R3m, lies 32 meV per atom below the crystal.", "In r²SCAN+rVV10, a gap as narrow as this crystal's is often half the real one, or less."]}, "run_times": {"this_property": ["HSE06 single point (8 atoms, 40 k-points): 32 s on 16 vCPUs (AMD EPYC).", "HSE06 DFPT permittivity and Born charges with their ground state (8 atoms, 40 k-points): 11 min on 16 vCPUs (AMD EPYC).", "Together these used 3.0 vCPU-hours."]}}